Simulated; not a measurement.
{"formula": "La3Ag2Au4", "space_group": "C2/m", "property": "Mössbauer parameters", "of": {"nucleus": "197Au"}, "method": {"name": "r²SCAN", "program": "dft", "known_error": "Those of linear gold(I) were 11 to 38% too small, and those of square-planar gold(III) up to 1.9 mm/s off, most of all where the measured one is near zero."}, "notes": ["Spin–orbit coupling is left out, which can move the gradients at and beside Au. In our tests it moved some heavy elements' by next to nothing, and Bi's in Bi₂Se₃ by over half.", "The line was fitted to shifts from −1.47 to +2.45 mm/s, so one outside that range may be further off."], "values": {"sites": {"Au1": {"isomer_shift_mm_per_s": null, "quadrupole_splitting_mm_per_s": 3.12, "Vzz_1e21_V_per_m2": 29.1, "asymmetry": 0.24, "Vzz_axis": "at 90° to its shortest bond (to Ag)"}, "Au2": {"isomer_shift_mm_per_s": null, "quadrupole_splitting_mm_per_s": 3.74, "Vzz_1e21_V_per_m2": 35.3, "asymmetry": 0.01, "Vzz_axis": "at 86° to its shortest bond (to Ag)"}}}, "structure": {"cell": {"a": 11.184, "b": 4.724, "c": 9.091, "beta": 114.14}, "sites": [["La", "2a", 0, 0, 0], ["La", "4i", 0.3401, 0, 0.3244], ["Ag", "4i", 0.3763, 0, 0.7103], ["Au", "4i", 0.0643, 0, 0.3958], ["Au", "4i", 0.2808, 0, 0.9424]], "relaxed_in": "r²SCAN", "starting_structure": "a calculated one from the Alexandria database"}, "ground_state": {"method": "r²SCAN", "program": "dft", "energy_above_hull_meV_per_atom": 8, "magnetic_order": "none"}, "notes_on_the_results": {"notes": ["The parameters are for atoms at rest. Velocities are for the γ ray of 77.3 keV. The splitting has the sign of eQVzz, for the ground level's tabulated quadrupole moment Q of +547 mb (Stone, IAEA, INDC(NDS)-0833, 2021). A site's number counts its element's sites in the structure's order.", "At Au1 the isomer shift comes out as +5.25 mm/s.", "At Au2 the isomer shift comes out as +5.44 mm/s.", "By Löwdin's projections in the DFT code, Au1's d orbitals hold 9.67 electrons, and dxy + dx²−y² − (dxz + dyz)/2 − dz² is −0.02, with z along the axis of Vzz; Au2's d orbitals hold 9.65 electrons, and dxy + dx²−y² − (dxz + dyz)/2 − dz² is −0.02, with z along the axis of Vzz. These counts move charge from anions to cations, so they compare only between sites with like neighbours, and to about 0.03 electron. A positive imbalance makes Vzz more positive, but uneven p orbitals, which aren't counted, often outweigh it.", "The isomer shift is against a source in Pt, from the density at the nucleus by a straight line that is fitted to the measured shifts of 12 sites. It misses those by nearly a fifth of their range, so the shift isn't given as a value."]}, "run_times": {"this_property": ["r²SCAN single point with electric field gradients (9 atoms, 1,920 k-points): 1.8 min on 16 vCPUs (Intel Xeon).", "r²SCAN single point with electric field gradients on a coarser k-mesh as a check (9 atoms, 980 k-points): 4.2 min on 4 vCPUs (Intel Xeon).", "r²SCAN single point (9 atoms, 432 k-points): 21 s on 16 vCPUs (AMD EPYC).", "Together these used 52 vCPU-minutes."]}}